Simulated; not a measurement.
{"formula": "ZrSe2", "space_group": "P-3m1", "property": "the optical frequencies, with the atoms that move in each", "method": {"name": "lattice dynamics at Γ, starting from the crystal as relaxed in optB86b-vdW", "program": "VASP 6.6.1", "run_in": "optB86b-vdW", "as_run": ["VASP calculated the vibrations at Γ from displacements in optB86b-vdW, for the relaxed crystal."], "in_general": "The harmonic frequencies at the zone centre of the primitive cell are calculated in the ground state's own method and magnetic order, for a metal or an insulator. They leave out the longitudinal shift, anharmonicity and the rest of the zone, so they can't show that a crystal is stable. Against 15 or more crystals' measurements, r²SCAN's and HSE06's highest frequency was typically 2 or 3% off, more if soft. Our DFT code gives the force constants, or VASP the forces on displaced atoms, from which our own scripts take them. The scripts impose the crystal's symmetry and the acoustic sum rule, and find the modes."}, "notes": ["VASP calculated the vibrations at Γ from displacements in optB86b-vdW, for the relaxed crystal."], "structure": {"cell": {"a": 3.762, "c": 6.156}, "sites": [["Zr", "1a", 0, 0, 0], ["Se", "2d", "1/3", "2/3", 0.2593]], "relaxed_in": "optB86b-vdW", "starting_structure": "a calculated one from the Materials Project"}, "values": {"lowest_optical_vibration_at_Γ_in_cm⁻¹": 98, "highest_vibration_at_Γ_without_the_longitudinal_shift_in_cm⁻¹": 245}, "notes_on_the_results": {"notes": ["Optical vibrations at Γ in cm⁻¹, each with the element that has the largest share of its kinetic energy: 98 (×2, 63% Zr), 143 (×2, 100% Se), 191 (100% Se), 245 (63% Zr). In a polar crystal these are the transverse frequencies.", "Each element's frequency in cm⁻¹, if one of its atoms moved in every primitive cell, all in step, with the other atoms held, as a root mean square over sites and directions: Zr 129 and Se 133. That leaves out the forces between an atom and its own copies, the nearest 3.8 Å away, so an atom that moved alone could be far faster. The root mean square of all the frequencies at Γ, with the three acoustic ones as zero, is 132 cm⁻¹."]}, "run_times": {"this_calculation": ["VASP, optB86b-vdW forces in one displaced cell for Γ phonons, 4 runs (3 atoms, 320 k-points): 55 s to 1.7 min each on 16 vCPUs (AMD EPYC), summing to 4.5 min."]}}